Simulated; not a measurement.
{"material": "amorphous Hf₂Si₂O₅N₂", "defect": "O in place of N", "method": "These results are calculated by density functional theory, in the hybrid HSE06 unless a key names another functional. The film is modelled by 6 periodic cells, with no surface, which were chosen from 12 for a low energy, a wide gap and few dangling bonds. First the learned potential PET-MAD-S 1.6 quenched them from the melt at about 70 K/ps, with springs to keep hot anions from pairing. r²SCAN then aged each by keeping whichever of over 100 local disturbances lowered it, and r²SCAN+rVV10 relaxed it to zero stress. Plain r²SCAN then relaxed its atoms once more. Each site is a random N atom of a cell. The film only relaxes about the defect, and isn't melted or annealed with it, so an impurity that was there during growth may be bonded otherwise. Our plane-wave PAW DFT code relaxed each charge at fixed volume and spin, first in r²SCAN (500 eV) from distorted starts and from the neighbouring charges' structures, and then in HSE06 (450 eV) from the best of those, at Γ. Spin–orbit coupling and zero-point motion are left out. Charged cells have Kumagai and Oba's correction, and vertical levels that of Gake et al., both in our own code, with the film's dielectric constants from perturbation theory in r²SCAN, at Γ in one to three of its cells.", "known_error": "In our tests, mostly on vacancies, H and main-group guests in oxides and nitrides, a site's thermodynamic level in HSE06 moved by 0.05 eV in VASP at the same structures (root mean square), by 0.2 in a cell four times as large, and by 0.2 with 60% more starts, which moved a mean of six sites by 0.1. Most hardly moved, and a few by 1 eV or more. Those starts moved HSE06's vertical levels by 0.4 eV, and formation energies in both HSE06 and r²SCAN by 0.2, apart from two sites in Si₃N₄. Where we compared them, HSE06's gaps of such cells lay from about 1.5 eV under measured ones (SiO₂ and AlN) to about 1 over (Nb₂O₅), so whether a level near an edge is in a real film's gap isn't settled.", "check_against_measurements": "We found no measured level of an identified defect in an amorphous nitride. In HSE06, eleven vertical levels in amorphous oxides were 0.9 eV from measured absorption, photoemission and detrapping energies (root mean square), which misses our bar of 0.6, though an absorption also has the attraction that these leave out. The error in a change was 1.2 eV, against 2.1 for predicting none. HSE06's thermodynamic levels in two silicate glasses failed against redox potentials in melts: under 80% of pairs were in order, and changes were worse than predicting none. A melt compensates each charge and these cells don't, and the errors follow the defect's charge, by about 1 eV for each unit.", "definitions": "A level is the Fermi level at which two relaxed charges are equal in energy, whatever barrier lies between them. A vertical level keeps the atoms of its first charge, and has no attraction between electron and hole. Each method's edges are its own highest filled and lowest empty levels of the same cell with nothing added. They can be tail states, and they and the film's own traps can lie on the miscoordinated atoms that a fast quench leaves. U is the level at which a charge gains an electron less that at which it loses one. It is given only at sites where every carrier is on or beside the defect, so its mean needn't be the difference of the mean levels. A carrier counts as spread if under about half of it lies in a sphere of 15 atoms' volume. So small a cell can't hold a shallow, hydrogen-like state. A state with no unpaired electron is spin-restricted. Each method has its own state of each charge, which is the lowest that it found, except that one with a spread carrier has to be 0.7 eV lower to count, and one with a carrier trapped elsewhere 0.5 eV. Charges that weren't tried can be lower, as the film itself can trap further carriers. A bond is any contact within 0.45 Å of the covalent radii's sum that no third atom bridges at over 80°. Formation energies have the Fermi level at the method's own valence edge, and exchange atoms with O₂ molecules and N₂ molecules. They leave out what the glass itself gained, where undoing the defect shows a gain. An atom's spin or share is that in its Voronoi cell.", "charges_tried": ["+1", "0", "−1"], "site": "6 of 6", "place_angstrom": [10.28, 10.21, 2.36], "bonds_of_the_N_that_was_there_in_r2scan": "Si at 1.67, Hf at 2.00, Hf at 2.08 Å", "the_host_cells_atoms_by_number_of_bonds_in_r2scan": {"Hf": {"5": 5, "6": 11, "7": 4}, "N": {"3": 12, "4": 8}, "O": {"2": 18, "3": 31, "4": 1}, "Si": {"4": 18, "5": 2}}, "structure_before_relaxing_made_from_the_r2scan_host": {"lattice_angstrom": [[11.024, -0.077, -0.093], [-0.079, 11.324, 0.432], [-0.09, 0.417, 10.899]], "positions_angstrom": {"Hf1": [6.09, 1.53, 8.98], "Hf2": [8.43, 10.49, 3.09], "Hf3": [1.58, 3.59, 2.9], "Hf4": [5.06, 10.51, 1.46], "Hf5": [4.3, 9.34, 9.01], "Hf6": [10.62, 0.95, 1.78], "Hf7": [9.83, 2.17, 5.11], "Hf8": [8.04, 10.81, 10.85], "Hf9": [10.64, 4.67, 10.72], "Hf10": [9.04, 4.27, 2.69], "Hf11": [8.97, 3.08, 8.25], "Hf12": [4.2, 6.08, 1.06], "Hf13": [1.22, 7.35, 8.74], "Hf14": [5.39, 2.86, 1.69], "Hf15": [4.66, 0.62, 5.71], "Hf16": [7.58, 7.58, 1.77], "Hf17": [5.88, 6.02, 4.32], "Hf18": [6.83, 9.03, 6.54], "Hf19": [0.62, 0.16, 7.28], "Hf20": [3.32, 4.26, 9.53], "N21": [4.47, 4.18, 0.36], "N22": [9.35, 8.42, 0.52], "N23": [6.38, 4.64, 5.89], "N24": [2.34, 3.89, 4.8], "N25": [6.11, 8.58, 8.34], "N26": [2.77, 8.55, 7.94], "N27": [10.35, 4.59, 8.78], "N28": [3.22, 1.87, 6.71], "N29": [0.1, 7.03, 10.56], "N30": [4.55, 11.36, 8.29], "N31": [3.53, 11.46, 4.35], "N32": [8.59, 0.63, 0.89], "N33": [2.95, 11.33, 1.57], "N34": [6.99, 7.4, 5.27], "N35": [7.08, 9.57, 1.71], "N36": [0.62, 6.29, 7.1], "N37": [1.99, 0.59, 9.16], "N38": [8.11, 6.02, 3.23], "N39": [8.09, 1.12, 8.86], "O40": [8.86, 3.36, 10.31], "O41": [8.59, 8.53, 3.56], "O42": [5.82, 3.94, 3.45], "O43": [9.76, 11.42, 6.86], "O44": [5.31, 10.02, 5.45], "O45": [4.89, 7.45, 10.23], "O46": [0.99, 9.53, 0.45], "O47": [0.25, 1.16, 10.98], "O48": [2.34, 5.95, 9.48], "O49": [0.98, 5.07, 1.56], "O50": [7.14, -0.26, 6.49], "O51": [7.63, 3.17, 1.69], "O52": [4.08, 6.22, 5.09], "O53": [8.42, 1.95, 6.56], "O54": [4.57, 9.25, 2.95], "O55": [1.57, 3.82, 7.44], "O56": [10.68, 3.61, 3.78], "O57": [8.69, 10.21, 8.87], "O58": [9.91, 6.76, 5.06], "O59": [10.83, 1.75, 8.39], "O60": [9.41, 0.84, 3.57], "O61": [9.27, 7.57, 8.9], "O62": [6.63, 5.94, 8.47], "O63": [1.45, 6.4, 4.51], "O64": [0.75, 8.58, 5.9], "O65": [3.11, 8.83, 5.13], "O66": [4.48, 4.62, 7.97], "O67": [5.93, 1.95, 5.16], "O68": [1.47, 3.31, 10.19], "O69": [11.08, 9.4, 8.26], "O70": [7.42, 7.37, 10.6], "O71": [0.76, 1.85, 5.85], "O72": [6.83, 3.38, 8.17], "O73": [10.47, 2.99, 1.45], "O74": [3.44, 2.48, 2.37], "O75": [6.36, 2.54, 10.73], "O76": [8.83, 8.86, 6.69], "O77": [1.34, 1.47, 2.88], "O78": [6.04, 11.15, 10.55], "O79": [9.16, 5.91, 11.56], "O80": [8.17, 3.26, 4.29], "O81": [3.55, 10.05, 10.79], "O82": [10.08, 3.82, 6.45], "O83": [5.72, 6.71, 2.21], "O84": [4.07, 2.23, 9.29], "O85": [0.35, 7.68, 2.18], "O86": [5.6, 0.86, 1.91], "O87": [3.16, 5.25, 2.84], "O88": [2.58, 7.16, 0.89], "O89": [2.0, 10.73, 6.64], "Si90": [8.4, 0.37, 7.3], "Si91": [9.38, 7.33, 10.55], "Si92": [3.4, 1.16, 8.24], "Si93": [4.08, 9.84, 4.34], "Si94": [0.16, 4.71, 7.44], "Si95": [0.42, 7.02, 5.6], "Si96": [2.19, 9.13, 6.43], "Si97": [6.04, 4.7, 7.55], "Si98": [2.03, 2.91, 6.14], "Si99": [2.28, 10.51, 0.27], "Si100": [2.82, 5.51, 4.44], "Si101": [0.88, 1.87, 9.71], "Si102": [1.08, 6.67, 1.13], "Si103": [9.5, 8.98, 8.13], "Si104": [6.31, 7.25, 9.37], "Si105": [10.78, 8.97, 1.37], "Si106": [2.92, 0.9, 2.57], "Si107": [7.98, 2.14, 0.44], "Si108": [8.48, 7.16, 4.46], "Si109": [6.6, 3.36, 4.82], "O110": [10.28, 10.21, 2.36]}}, "gap_in_hse06_ev": 4.27, "gap_in_r2scan_ev": 3.34, "levels": [{"charges": "+1/0", "above_valence_edge_in_hse06_ev": 3.03, "below_conduction_edge_in_hse06_ev": 1.24, "above_valence_edge_in_r2scan_ev": 2.34, "notes_on_hse06": ["Here the spin changes on the atoms beside the O, and hardly on the O itself."]}, {"charges": "0/−1", "above_valence_edge_in_hse06_ev": 4.11, "below_conduction_edge_in_hse06_ev": 0.16, "above_valence_edge_in_r2scan_ev": 3.44, "notes_on_hse06": ["Here the spin changes on the atoms beside the O, and hardly on the O itself."]}], "vertical_levels": [{"from_charge": "+1", "to_charge": "0", "above_valence_edge_in_hse06_ev": 3.94, "below_conduction_edge_in_hse06_ev": 0.33}, {"from_charge": "0", "to_charge": "+1", "above_valence_edge_in_hse06_ev": 2.06, "below_conduction_edge_in_hse06_ev": 2.21}, {"from_charge": "0", "to_charge": "−1", "above_valence_edge_in_hse06_ev": 4.84, "below_conduction_edge_in_hse06_ev": -0.57, "notes_on_hse06": ["Here it lies within the conduction band."]}, {"from_charge": "−1", "to_charge": "0", "above_valence_edge_in_hse06_ev": 3.32, "below_conduction_edge_in_hse06_ev": 0.95}], "u_by_charge_in_hse06_ev": {"0": 1.08}, "states_in_hse06": [{"charge": "+1", "unpaired_electrons": 0, "lowest_of_the_charges_tried_at_fermi_levels": "below 3.03 eV", "formation_energy_in_hse06_ev": -5.49, "formation_energy_in_r2scan_ev": -4.84, "correction_included_in_hse06_ev": 0.14, "bonds_of_the_added_O": "Si at 1.65, Hf at 2.12, Hf at 2.16 Å", "unpaired_electrons_tried_in_either_method": [0], "starts": {"HSE06": 1, "r²SCAN": 7}, "largest_force_ev_per_angstrom": 0.029, "relaxed_positions_of_atoms_that_moved_over_0.15_angstrom": {"O41": [8.69, 8.55, 3.45]}}, {"charge": "0", "unpaired_electrons": 1, "carriers": "on or beside the defect", "lowest_of_the_charges_tried_at_fermi_levels": "above 3.03 eV and below 4.11 eV", "formation_energy_in_hse06_ev": -2.46, "formation_energy_in_r2scan_ev": -2.5, "bonds_of_the_added_O": "Si at 1.64, Hf at 2.11, Hf at 2.24 Å", "shortest_new_or_shortened_unbridged_contacts_between_the_films_cations": ["Hf2–Hf18 at 3.84 Å"], "atoms_with_most_spin": [{"atom": "Hf2", "spin": 0.58, "from_the_added_atom_angstrom": 2.2, "bonds": "O at 2.03, N at 2.07, O at 2.23, O at 2.24, N at 2.31, Hf at 3.84 Å"}], "unpaired_electrons_tried_in_either_method": [1], "starts": {"HSE06": 1, "r²SCAN": 10}, "largest_force_ev_per_angstrom": 0.026, "relaxed_positions_of_atoms_that_moved_over_0.15_angstrom": {"Hf2": [8.3, 10.38, 3.08], "Hf18": [6.87, 9.14, 6.43], "N34": [7.04, 7.51, 5.12], "O41": [8.79, 8.43, 3.33], "O44": [5.17, 10.04, 5.56], "O70": [7.45, 7.51, 10.51], "O110": [10.43, 10.19, 2.39]}}, {"charge": "−1", "unpaired_electrons": 0, "carriers": "on or beside the defect", "lowest_of_the_charges_tried_at_fermi_levels": "above 4.11 eV", "formation_energy_in_hse06_ev": 1.65, "formation_energy_in_r2scan_ev": 0.94, "correction_included_in_hse06_ev": 0.15, "bonds_of_the_added_O": "Si at 1.63, Hf at 2.09, Hf at 2.23 Å", "other_minima": [{"uncorrected_energy_over_this_in_hse06_ev": 0.03, "unpaired_electrons": 2, "carriers": "some trapped elsewhere in the film"}], "unpaired_electrons_tried_in_either_method": [0, 2], "starts": {"HSE06": 2, "r²SCAN": 15}, "largest_force_ev_per_angstrom": 0.03, "relaxed_positions_of_atoms_that_moved_over_0.15_angstrom": {"Hf2": [8.3, 10.35, 2.89], "Hf18": [6.89, 9.14, 6.44], "N34": [7.05, 7.53, 5.1], "N35": [6.9, 9.4, 1.66], "O41": [8.78, 8.39, 3.24], "O50": [7.13, -0.24, 6.65], "O110": [10.47, 10.19, 2.39]}}]}